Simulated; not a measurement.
{"formula": "Na2C2O4N8·3H2O", "space_group": "C2", "property": "lattice thermal conductivity", "of": {"temperature_K": 300}, "method": {"name": "the phonons' Boltzmann equation with three-phonon, four-phonon and isotope scattering, and wave-like tunnelling between branches, on forces from r²SCAN", "program": "The DFT code, phono3py 4.13 and FourPhonon 1.3, with our own scripts for the force constants", "known_error": "In our tests near 300 K, some in PBEsol, crystals that were too anharmonic for this method or had imaginary modes came out at 0.3 to 4 times the measured value."}, "notes": ["An element's sites are numbered in the order in which the structure lists them.", "Wavevectors q are in the reciprocal axes of the conventional cell. After ≡ comes the shortest equivalent one.", "The remaining notes are on the crystal's structure and ground state.", "The gap in r²SCAN is typically 20 to 30% too narrow, by our tests."], "caution": "Some of these results are doubtful; see the notes after them.", "values": {"conductivity_W_per_m_K": null}, "structure": {"cell": {"a": 8.803, "b": 12.433, "c": 6.102, "beta": 129.2}, "sites": [["Na", "4c", 0.2286, 0, 0.5855], ["C", "4c", 0.1064, 0.2753, 0.4206], ["O", "2a", 0, 0.5868, 0], ["O", "4c", 0.0937, 0.9613, 0.8202], ["O", "4c", 0.1599, 0.7394, 0.8611], ["O", "4c", 0.2474, 0.1152, 0.2826], ["N", "4c", 0.0524, 0.3721, 0.4602], ["N", "4c", 0.0564, 0.1808, 0.4633], ["N", "4c", 0.2097, 0.2928, 0.3265], ["N", "4c", 0.2353, 0.7123, 0.7481], ["H", "4c", 0.0571, 0.6347, 0.9425], ["H", "4c", 0.1342, 0.8866, 0.8726], ["H", "4c", 0.1565, 1.0028, 0.9919]], "relaxed_in": "r²SCAN", "starting_structure": "a measured one from the Crystallography Open Database"}, "ground_state": {"method": "r²SCAN", "program": "dft", "energy_above_hull_meV_per_atom": 477, "magnetic_order": "none"}, "notes_on_the_results": {"notes": ["The conductivity isn't settled, since the calculation gives its phonons a mean width of 30.6% of their frequencies, counting none as over 100%, which is too wide for the method, whose limit is 8%. That width may be the method's error, since the crystal has stiff bonds, with phonons up to 3710 cm⁻¹, and where such bonds swing, as in a molecular ion, this method can overstate four-phonon scattering. Without four-phonon scattering, whose calculated rates are unsure once they are so high, the mean width would be 4.7%. The fitted force constants give no imaginary phonon.", "The solution itself came to 1.13 W/(m K), as a mean over directions. That and the figures below may be far off, and count as no values. In our tests, crystals that were too anharmonic mostly came out at 0.4 to 0.9 times their measured conductivities, but CuI at 4 times. The force constants were fitted to the forces in 142 randomly displaced supercells, with Born charges found by perturbation theory with r²SCAN.", "By direction, the solution came to 1.33 W/(m K) along a, 1.20 along b and 1.41 along c, and its principal values are 0.64, 1.20 and 1.54. The lowest lies 22° from the normal to b and c.", "The heat capacity is 2.14 MJ/(m³ K). In displacements as large as classical thermal motion's, the cubic forces are 14% of the harmonic ones. The strongest bonds set that figure, which says little of a loosely held atom. Over all the modes, most of which carry little heat, the phonons' widths are on average 30.6% of their frequencies, and would be 4.7% without four-phonon scattering. Four-phonon collisions make 57% of the scattering of those that carry the heat.", "Half of the heat is carried by phonons below 37 cm⁻¹, and nine tenths below 178, in a spectrum that reaches 3710 and whose widest gap runs from 1681 to 3498. Half is carried by free paths of over 3.4 nm, in modes that hold 0.39% of the heat capacity. Half is carried by phonons that are faster than 2.3 km/s, and half by those that live longer than 1.4 ps. These medians follow whichever modes still carry the heat, so more scattering can raise them. Those figures are of the mean over directions. In the worst one, half of the heat is carried by modes that hold 0.24% of the heat capacity, and the carriers' velocities have a median component that way of 1.4 km/s, and their lifetimes a median of 1.7 ps. In the best, those are 0.19%, 2.0 km/s and 2.0 ps.", "By frequency, in steps of 50 cm⁻¹ from zero, the shares of the heat are 68, 15, 3, 5, 2 and 2%, with 3% above 300. By branch, counted from the lowest at each wavevector, the first 6 carry 22, 36, 21, 1, 1 and 2%, and the other 69 together 18%.", "These are the 8 modes with the largest shares of the heat on this mesh of 270 wavevectors, each with its number of equivalent wavevectors, its frequency, speed and lifetime, and their joint share: branch 3 at q = (1/5, 0, −1/9), ×2, 37 cm⁻¹, 4.3 km/s, 2.8 ps, 5.4%; branch 2 at q = (0, 1/3, 0), ×2, 25 cm⁻¹, 2.6 km/s, 6.1 ps, 5.3%; branch 3 at q = (0, 0, 1/9), ×2, 28 cm⁻¹, 3.3 km/s, 4.2 ps, 5.0%; branch 2 at q = (0, 0, 1/9), ×2, 17 cm⁻¹, 2.3 km/s, 7.7 ps, 4.5%; branch 1 at q = (1/5, 0, 0), ×2, 18 cm⁻¹, 2.7 km/s, 5.1 ps, 3.9%; branch 1 at q = (0, 0, 1/9), ×2, 10 cm⁻¹, 2.2 km/s, 7.5 ps, 3.9%; branch 2 at q = (1/5, 0, −1/9), ×2, 22 cm⁻¹, 3.0 km/s, 3.5 ps, 3.3%; branch 2 at q = (0, 1/3, 1/9), ×4, 29 cm⁻¹, 2.3 km/s, 3.1 ps, 3.2%. The modes nearest Γ also stand for the longer waves that the mesh misses, so their shares, and those of the lowest frequencies, depend on the mesh. The four-phonon rates are sampled at random, so the lifetime and share of a mode that is scattered mostly that way can be far off.", "It would be 43% higher without four-phonon scattering, the same with one isotope of each element, and the same by relaxation times. Tunnelling between modes gives 83% of it, or 0.94 W/(m K), which is left out of the shares of the heat above. Our own correction for the longest sound waves, which phono3py's mesh samples poorly, gives 3% of the conductivity. In grains of 100 nm, whose walls scatter every phonon, it is 1.11 W/(m K), or 98% as much. That includes 0.94 W/(m K) of tunnelling, which was calculated again with the walls' scattering added to the modes' widths. Of the heat in those grains, tunnelling aside, half is carried below 37 cm⁻¹ and nine tenths below 185, and the lowest three branches carry 77%. With tunnelling, the conductivity within such a grain is 1.32 W/(m K) along a, 1.20 along b and 1.39 along c. Tunnelling isn't calculated again for the mean values without four-phonon scattering and with one isotope of each element, but is held at 0.94 W/(m K).", "By the fitted force constants, the lowest optical mode at Γ is 68 cm⁻¹, with 71% of its kinetic energy on O (51% on O4 and 15% on O3) and 23% on N (15% on N2); and the lowest mode of the waves that double the cell, at the zone-boundary point q = (1, 0, 0) ≡ (0, 1, 0), is 26 cm⁻¹, with 53% of its kinetic energy on O (24% on O4 and 18% on O2), 27% on Na and 17% on N. Under 40 cm⁻¹ the fit can be off by tens of cm⁻¹, and can hide a weak instability. A mode can be low because its atoms are heavy, so these shares needn't show which atom is held most loosely.", "At 300 K its phonons are strongly damped. Heat then also shifts their frequencies, which is left out, and can change the value by a third or more. The widths and the four-phonon share may be too high, and the conductivity too low, since the crystal has stiff bonds, with phonons up to 3710 cm⁻¹, and where such bonds swing, as in a molecular ion, this method can overstate four-phonon scattering. Hydrogen's zero-point motion is large, and its effect on the force constants is left out. In our test, r²SCAN gave LiH 1.5 times its measured conductivity, and NaH 3 times a pressed pellet's.", "In its harmonic spectrum, by frozen waves, a mode at Γ or on the zone's boundary is too soft, beside the calculation's noise, to be sure of its frequency or that it's real."]}, "run_times": {"this_property": ["Drawing of randomly displaced supercells: 5 s on 4 vCPUs (AMD EPYC).", "r²SCAN single point, 146 runs: from 5 s (75 atoms, 9 k-points) to 26 s (125 atoms, 16 k-points) on 16 vCPUs (AMD EPYC), summing to 31 min.", "r²SCAN DFPT permittivity and Born charges with their ground state (25 atoms, 60 k-points, further k-points of its own for the field's response): 27 s on 16 vCPUs (AMD EPYC).", "phono3py and FourPhonon, phonon Boltzmann transport with three-phonon scattering and randomly sampled four-phonon processes, after a fit of force constants to given forces (25 atoms, 270 three-phonon q-points): 27 min on 16 vCPUs (AMD EPYC).", "Together these used 16 vCPU-hours."]}}